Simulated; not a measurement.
{"formula": "Ca3WO6", "space_group": "R-3", "property": "relaxed structure and formation energy", "method": {"name": "r²SCAN", "program": "dft", "known_error": "On oxides and halides in our tests, it missed measured formation enthalpies by 0.07 eV per atom and volumes by 1% on average. Its competing phases and elements may have used any of our builds. Put on one zero, their energies agreed within 0.13 meV per atom in nine of ten, but about one magnetic run in fifty ended in another state."}, "notes": ["A learned potential took the relaxation's first steps, and DFT finished it. No distortion of lower symmetry was looked for, except any that an order of spins or orbitals brings, so the crystal may be unstable against one.", "The values with spin–orbit coupling rest on a further run, with no atom moved. All the others leave it out.", "The hull is built from a list of measured and predicted phases of these elements, in the same method. Most of those were relaxed by a learned potential and then loosely by DFT, which in a few left the potential's cell as it was.", "In our tests the cohesive energies of 22 transition metals missed by 0.4 eV per atom on average, and a compound carries its elements' errors in proportion.", "A label such as W1 counts that element's sites, in the structure's order.", "The formation energy is relative to fcc Ca, bcc W and O₂ molecules.", "The relaxed crystal is itself among the listed phases, one from the Materials Project.", "In a wide-gap oxide of Ti, V, Nb, Ta, Mo or W, the gap in r²SCAN is typically 0 to 15% below the measured edge of absorption, by our tests."], "structure": {"cell": {"a": 9.358, "c": 10.968}, "sites": [["Ca", "18f", 0.0415, 0.2697, 0.2057], ["W", "3a", 0, 0, 0], ["W", "3b", 0, 0, 0.5], ["O", "18f", 0.0261, 0.1773, 0.896], ["O", "18f", 0.0275, 0.1852, 0.4039]], "relaxed_in": "r²SCAN", "before_relaxation": {"source": "a calculated one from the Alexandria database", "space_group": "R-3", "cell": {"a": 9.471, "c": 11.137}, "sites": [["Ca", "18f", 0.0405, 0.2686, 0.2068], ["W", "3a", 0, 0, 0], ["W", "3b", 0, 0, 0.5], ["O", "18f", 0.0262, 0.178, 0.8953], ["O", "18f", 0.029, 0.187, 0.4039]]}}, "values": {"formation_energy_eV_per_atom": -3.067, "energy_above_hull_meV_per_atom": 0, "cohesive_energy_eV_per_atom": 6.19, "band_gap_eV": 3.81, "gap_is_direct": true, "least_direct_gap_eV": 3.81, "density_g_per_cm3": 4.79, "volume_Å3_per_atom": 13.86, "magnetic_order": "none", "formation_energy_with_spin_orbit_eV_per_atom": -3.062, "band_gap_with_spin_orbit_eV": 3.74, "least_direct_gap_with_spin_orbit_eV": 3.74, "dimensions_of_bonding": 3, "is_polar": false, "nearest_neighbours_Å": {"W–O": 1.93, "Ca–O": 2.29}, "neighbours": {"Ca": "6 O at 2.29 to 2.44 Å", "W1": "6 O at 1.93 Å [WO₆ octahedron]", "W2": "6 O at 1.93 Å [WO₆ octahedron, angles 87 to 93°]", "O1": "1 W at 1.93 Å and 3 Ca (1 at 2.30, 1 at 2.35 and 1 at 2.36 Å)", "O2": "1 W at 1.93 Å and 3 Ca (1 at 2.29, 1 at 2.35 and 1 at 2.44 Å)"}, "shortest_distances_of_other_pairs_Å": {"Ca–W": 3.26, "Ca–Ca": 3.44}, "lowest_mixture_of_other_formulas": [{"formula": "CaWO4", "space_group": "I4_1/a", "share_of_atoms": 0.6, "formation_energy_eV_per_atom": -2.876, "structure_is_from": "the Materials Project"}, {"formula": "CaO", "space_group": "Fm-3m", "share_of_atoms": 0.4, "formation_energy_eV_per_atom": -3.219, "structure_is_from": "the Materials Project"}], "energy_above_that_mixture_meV_per_atom": -54}, "measured": ["Measured on Ca3WO6 (P21/c): band gap 3.6 eV (powder, diffuse reflectance).", "Measured on Ca3WO6 (P21/c): formation enthalpy -2933 kJ/mol, or -3.0399 eV/atom (298 K).", "Measured on Ca3WO6 (P21/c): formation enthalpy -2930 kJ/mol, or -3.04 eV/atom (298 K, thermochemical tables).", "Measured on Ca3WO6 (P21/c): formation enthalpy -2930 kJ/mol (298 K, thermochemical tables).", "Measured on Ca3WO6 (P21/c): volume 12.91 Å³/atom (diffraction)."], "notes_on_the_results": {"notes": ["Through its 6 O, Ca shares edges with 4 Ca and 2 W, and corners with 4 Ca (Ca–O–Ca 113 to 120°) and 2 W. Through its 6 O, each W shares edges with 6 Ca, and corners with 6 Ca.", "Another structure of this formula, a measured one (COD 1563081) in space group P2_1/c, lies 8 meV per atom above the crystal.", "No moments survive from a start with parallel spins.", "The band gap is direct, at the zone-boundary point k = (0.5, 0.5, 0). Here k is in the reciprocal axes of the conventional cell."]}, "run_times": {"relaxation_and_ground_state": ["The learned potential PET-MAD, first guess at the structure, which DFT may not use (20 atoms): 10 s on 4 vCPUs (Intel Xeon).", "r²SCAN single point, 3 runs (20 atoms): from 7 s (3×3×3 k-mesh) to 15 s (128 k-points) on 4 vCPUs (AMD EPYC), summing to 37 s.", "r²SCAN relaxation (20 atoms, 54 k-points, 4 steps): 4 s on 16 vCPUs (AMD EPYC).", "r²SCAN single point with band energies, 2 runs (20 atoms, 54 k-points): 7 s (bands at 34 k-points) and 12 s (bands at 55 k-points) on 16 vCPUs.", "r²SCAN+SOC single point with band energies (20 atoms, 3×3×3 k-mesh, bands at 10 k-points): 14 s on 16 vCPUs (AMD EPYC).", "Together these used 13 vCPU-minutes."]}}